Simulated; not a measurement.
{"formula": "ScPd4Pt", "space_group": "Cmmm", "property": "Bader charges", "method": {"name": "r²SCAN, with Bader's analysis of the density", "program": "our DFT code", "known_error": "In our tests on over 100 crystals, our DFT code's and VASP's mean charges of an element differed by 0.01 e in the median, and by about 0.3 e at most, in perchlorates, where our DFT code's match a calculation with all the electrons."}, "notes": ["A Bader charge is not an oxidation state: in a salt it's usually smaller, and in an alloy it also counts how the atoms share the space.", "Our own script averages the atoms' charges, and gives any maximum of the density on a bond between two like atoms of a non-metal or metalloid to those atoms.", "Electrons between the atoms, as in an electride, count as an atom's unless the density has a maximum there.", "The values leave out spin–orbit coupling."], "structure": {"cell": {"a": 3.947, "b": 11.785, "c": 3.991}, "sites": [["Sc", "2a", 0, 0, 0], ["Pd", "4i", 0, 0.335, 0], ["Pd", "4j", 0, 0.1681, 0.5], ["Pt", "2c", 0.5, 0, 0.5]], "relaxed_in": "r²SCAN", "starting_structure": "a calculated one from the Alexandria database"}, "values": {"mean_charges_e": {"Sc": 1.69, "Pd": -0.24, "Pt": -0.75}, "mean_basin_volumes_Å3": {"Sc": 9.5, "Pd": 16.0, "Pt": 19.2}}, "ground_state": {"method": "r²SCAN", "program": "our DFT code", "energy_above_hull_meV_per_atom": 0, "magnetic_order": "none"}, "run_times": {"this_property": ["Our DFT code, r²SCAN single point with Bader charges (6 atoms, 972 k-points): 25 s on 4 vCPUs (AMD EPYC)."]}}